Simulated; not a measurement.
{"formula": "C14H14MnN2O5S2", "space_group": "C2/c", "property": "surface energy and band edges", "of": {"face": "(0 0 1)", "termination": "H (out of CHS), with half a plane of H at 0.38 Å, CS (out of CHS) at 0.77 Å, H at 1.60 Å, C at 1.85 Å, 2 C at 2.05 Å, O at 2.23 Å, CH at 2.48 Å, C at 2.80 Å, HO at 2.92 Å, C at 3.24 Å, N at 3.37 Å, H at 3.55 Å, H at 3.74 Å, MnO at 4.26 Å, H at 4.78 Å, H at 4.98 Å, N at 5.16 Å, C at 5.28 Å, HO at 5.61 Å, C at 5.73 Å, CH at 6.05 Å, O at 6.30 Å, 2 C at 6.48 Å, C at 6.68 Å, H at 6.93 Å and CHS at 7.74 Å beneath it as cut"}, "method": {"name": "r²SCAN+rVV10 on a slab, with HSE06 for the band edges that are marked so", "program": "dft", "known_error": "Magnets with a gap are untested, and on ten faces of other crystals ionisation energies were on average 0.8 eV too low in r²SCAN and 0.4 eV off in HSE06, and up to 1.7 and 1.1 too low."}, "notes": ["The slab was started in the crystal's magnetic order, and no other was tried at the face.", "Layers, chains or molecules can stay where the learned potential left them, with forces under the limit, so the outer atoms' moves are unsure.", "The moments are sizes, for each element's outermost atoms, however deep those lie. Each is within a sphere whose radius is about 0.4 of its atom's shortest bond, so a change in that bond at the face changes the value by that alone.", "The cut isn't flat, but goes round some atoms.", "The cut breaks no bond between nearest neighbours.", "The slab's atoms weren't shaken in DFT, so any distortion that orders the orbitals at the face may have been missed. In our tests with a U on six faces whose ions have a choice of orbitals, shaking lowered two surface energies, by 12 and 23%.", "The slab is bare and stoichiometric. A learned potential (PET-OMat) chose its cut and starting positions, from which r²SCAN+rVV10 relaxed it, with its middle held. A reconstruction may have been missed.", "The remaining notes are on the crystal's structure and ground state.", "Without a U, the gap in r²SCAN+rVV10 of a compound with moments on an open d shell can be several times too narrow.", "r²SCAN+rVV10 can choose the wrong magnetic order, or give one to a crystal that really has none."], "caution": "The crystal's structure or ground state is in some doubt; see the notes after the results.", "values": {"surface_energy_J_per_m2": 0.17, "cleavage_energy_meV_per_A2": 21.0, "ionisation_energy_eV": 4.01, "electron_affinity_eV": 2.29, "ionisation_energy_hse06_eV": 5.25, "electron_affinity_hse06_eV": 1.92, "gap_at_face_eV": 1.72, "tensile_surface_stress_averaged_over_directions_N_per_m": 0.1, "outer_atoms_move_out_from_slab_middle_A": {"H": 0.01}, "moment_within_spheres_of_topmost_atoms_μB": {"Mn": 4.26}, "their_moment_within_spheres_in_the_crystal_μB": {"Mn": 4.26}}, "structure": {"cell": {"a": 15.68, "b": 6.307, "c": 15.436, "beta": 93.2}, "sites": [["N", "8f", 0.1342, 0.0135, 0.3078], ["H", "8f", 0.0159, 0.4724, 0.2039], ["H", "8f", 0.0323, 0.2094, 0.4733], ["H", "8f", 0.1365, 0.1146, 0.4982], ["H", "8f", 0.1277, 0.305, 0.837], ["H", "8f", 0.1547, 0.3298, 0.2838], ["H", "8f", 0.2086, 0.1482, 0.6321], ["H", "8f", 0.2341, 0.1844, 0.077], ["Mn", "4e", 0, 0.0274, 0.25], ["C", "8f", 0.0557, 0.1322, 0.6066], ["C", "8f", 0.0862, 0.2162, 0.5216], ["C", "8f", 0.1666, 0.8365, 0.3452], ["C", "8f", 0.1813, 0.1902, 0.3162], ["C", "8f", 0.2098, 0.4808, 0.5935], ["C", "8f", 0.2433, 0.1686, 0.8936], ["C", "8f", 0.2417, 0.2986, 0.6358], ["O", "4e", 0, 0.3764, 0.25], ["O", "8f", 0.0277, 0.257, 0.662], ["O", "8f", 0.0582, 0.0654, 0.1181], ["S", "8f", 0.1184, 0.4888, 0.5244]], "relaxed_in": "r²SCAN+rVV10", "starting_structure": "a measured one from the Crystallography Open Database", "slab": {"atoms": 152, "thickness_A": 30.8, "surface_cell": {"a": 6.31, "b": 8.45, "gamma": 111.9}}}, "ground_state": {"method": "r²SCAN+rVV10", "program": "dft", "energy_above_hull_meV_per_atom": 196, "magnetic_order": "ferromagnetic", "kind_of_order_is_decided_in_this_method": false}, "notes_on_the_results": {"notes": ["The remaining notes are on the crystal's structure and ground state.", "The magnetic order is undecided, since the lowest states are too close to rank with confidence.", "The gap depends on the order: in r²SCAN+rVV10 and on the same k-points, another state, with opposed spins and no net moment, has a gap that is 0.06 eV wider."]}, "run_times": {"this_property": ["The learned potential PET-OMat, first guess at the structure, which DFT may not use (76 atoms): 14 s on 4 vCPUs (Intel Xeon).", "The learned potential PET-OMat, screening and relaxations of candidate slabs, 4 runs: from 8 s (at most 96 atoms) to 18 min (at most 200 atoms, 6 faces) on 16 vCPUs (AMD EPYC), summing to 26 min.", "r²SCAN+rVV10 relaxation in a fixed cell, 4 runs (6 k-points, spin-polarised, cell with vacuum): from 71 s (76 atoms, 8 steps) to 16 min (228 atoms, 24 steps) on 16 vCPUs (Intel Xeon), summing to 23 min.", "r²SCAN+rVV10 single point, 7 runs (spin-polarised): from 15 s (76 atoms, 32 k-points) to 3.8 min (228 atoms, 8 k-points, cell with vacuum) on 16 vCPUs, summing to 7.3 min.", "r²SCAN+rVV10 single point with band energies, 3 runs (spin-polarised): from 9 s (76 atoms, 12 k-points, bands at 1 k-point) to 4.0 min (152 atoms, 12 k-points, bands at 20 k-points, cell with vacuum) on 16 vCPUs, summing to 6.8 min.", "HSE06 single point (76 atoms, 12 k-points, spin-polarised): 51 s on 32 vCPUs (AMD EPYC).", "HSE06 single point (76 atoms, 4 k-points, spin-polarised, cell with vacuum): 2.0 min on 16 vCPUs (Intel Xeon).", "Together these used 18 vCPU-hours.", "These runs were for 2 cuts of its faces together."]}}